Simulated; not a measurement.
{"formula": "Sc6Fe2Ge", "space_group": "Immm", "property": "plasma frequency and Fermi velocity", "method": {"name": "r²SCAN", "program": "The DFT code and BoltzTraP2 26.3.1", "known_error": "In our tests on 28 metals, its plasma frequencies missed the measured ones by 13% in the median and were mostly too high, most of all in the magnets Fe and FeSn, at 1.7 and 2.6 times the measured."}, "notes": ["BoltzTraP2 interpolated the bands from 677 irreducible k-points. The sums over the Fermi surface are at 300 K, without spin–orbit coupling. The plasma frequency is Drude's, unscreened. All electrons are taken to have one mean free path λ, which isn't calculated. Correlations that make electrons heavier are left out.", "These are the figures of the magnetic order that is given, and can change much with that order.", "The remaining notes are on the crystal's structure and ground state.", "r²SCAN puts the magnetic metals Cr, Fe and Co too low in energy beside many of their compounds, so one that has been made can seem unstable, most of all where that element is among its competing phases.", "r²SCAN can give a metal moments that are too large, or that the real one lacks, and can choose the wrong order."], "caution": "The crystal's structure or ground state is in some doubt; see the notes after the results.", "structure": {"cell": {"a": 8.917, "b": 8.772, "c": 9.186}, "sites": [["Sc", "8l", 0, 0.2945, 0.2411], ["Sc", "8m", 0.2046, 0, 0.1817], ["Sc", "8n", 0.2735, 0.3174, 0], ["Fe", "4g", 0, 0.1283, 0], ["Fe", "4i", 0, 0, 0.3834], ["Ge", "2b", 0, 0.5, 0.5], ["Ge", "2d", 0.5, 0, 0.5]], "relaxed_in": "r²SCAN", "starting_structure": "a calculated one from the Alexandria database"}, "values": {"plasma_frequency_eV": 1.51, "rms_fermi_velocity_1e5_m_per_s": 1.57, "resistivity_times_mean_free_path_1e-16_ohm_m2": 38.2, "lowest_plasma_frequency_eV": 1.12, "highest_plasma_frequency_eV": 1.82, "resistivity_times_mean_free_path_along_best_axis_1e-16_ohm_m2": 27.3, "resistivity_times_mean_free_path_along_worst_axis_1e-16_ohm_m2": 67.5, "spin_polarisation_of_current_percent": 26}, "ground_state": {"method": "r²SCAN", "program": "dft", "energy_above_hull_meV_per_atom": 98, "magnetic_order": "ferromagnetic", "kind_of_order_is_decided_in_this_method": false}, "notes_on_the_results": {"notes": ["The plasma frequency is 1.82 eV along c, 1.51 along a and 1.12 along b, with a root mean square of 1.51.", "The resistivity times λ is 27.3 × 10⁻¹⁶ Ω m² along c, 36.9 along a and 67.5 along b, with a harmonic mean of 38.2.", "The mean plasma frequency is 1.20 eV for the majority spin and 0.92 eV for the minority spin, which add in squares. In these sums the two spins have 0.32 and 0.38 states per eV and atom, with root-mean-square velocities of 1.84 and 1.30 × 10⁵ m/s. With one relaxation time, the current's spin polarisation is 26%, in favour of the majority spin.", "The remaining notes are on the crystal's structure and ground state.", "The magnetic order is undecided, since the lowest states are too close to rank with confidence."]}, "run_times": {"this_property": ["r²SCAN single point with band energies, 8 runs (18 atoms, 256 k-points, spin-polarised): from 45 s (bands at 46 k-points) to 2.2 min (bands at 320 k-points) on 16 vCPUs, summing to 12 min.", "BoltzTraP2, band interpolation and Boltzmann transport, 4 runs (18 atoms): from 5 s (18 bands, 46 irreducible k-points) to 10 s (19 bands, 677 irreducible k-points) on 4 vCPUs (AMD EPYC), summing to 27 s.", "Together these used 3.2 vCPU-hours."]}}